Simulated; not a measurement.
{"formula": "V6CrAl", "space_group": "Amm2", "property": "plasma frequency and Fermi velocity", "method": {"name": "r²SCAN", "program": "The DFT code and BoltzTraP2 26.3.1", "known_error": "In our tests on 28 metals, its plasma frequencies missed the measured ones by 13% in the median and were mostly too high, most of all in the magnets Fe and FeSn, at 1.7 and 2.6 times the measured."}, "notes": ["BoltzTraP2 interpolated the bands from 432 irreducible k-points. The sums over the Fermi surface are at 300 K, without spin–orbit coupling. The plasma frequency is Drude's, unscreened. All electrons are taken to have one mean free path λ, which isn't calculated. Correlations that make electrons heavier are left out.", "These are the figures of the magnetic order that is given, and can change much with that order.", "The remaining notes are on the crystal's structure and ground state.", "r²SCAN puts the magnetic metals Cr, Fe and Co too low in energy beside many of their compounds, so one that has been made can seem unstable, most of all where that element is among its competing phases."], "caution": "The crystal's structure or ground state is in some doubt; see the notes after the results.", "values": {"plasma_frequency_eV": 2.84, "rms_fermi_velocity_1e5_m_per_s": 1.83, "resistivity_times_mean_free_path_1e-16_ohm_m2": 12.8, "lowest_plasma_frequency_eV": 2.27, "highest_plasma_frequency_eV": 3.64, "resistivity_times_mean_free_path_along_best_axis_1e-16_ohm_m2": 8.16, "resistivity_times_mean_free_path_along_worst_axis_1e-16_ohm_m2": 18.0}, "structure": {"cell": {"a": 4.149, "b": 5.977, "c": 8.527}, "sites": [["V", "2a", 0, 0, 0], ["V", "2b", 0.5, 0, 0.2568], ["V", "4d", 0, 0.2293, 0.2584], ["V", "4e", 0.5, 0.2438, 0.5065], ["Cr", "2a", 0, 0, 0.516], ["Al", "2b", 0.5, 0, 0.7593]], "relaxed_in": "r²SCAN", "starting_structure": "a calculated one from the Alexandria database"}, "ground_state": {"method": "r²SCAN", "program": "dft", "energy_above_hull_meV_per_atom": 76, "magnetic_order": "antiferromagnetic", "kind_of_order_is_decided_in_this_method": false}, "notes_on_the_results": {"notes": ["The plasma frequency is 3.64 eV along b, 2.40 along c and 2.27 along a, with a root mean square of 2.84. On their own k-mesh, these sums have 1.22 states per eV and atom at the Fermi level.", "The resistivity times λ is 8.16 × 10⁻¹⁶ Ω m² along b, 17.6 along c and 18.0 along a, with a harmonic mean of 12.8.", "The remaining notes are on the crystal's structure and ground state.", "Another structure of this formula, one from Alexandria in space group Pm-3, lies 13 meV per atom below the crystal.", "The magnetic order is undecided, since the lowest states are too close to rank with confidence. DFT often gives a metal weak moments that the real one lacks, so this one's may not be real."]}, "run_times": {"this_property": ["r²SCAN single point with band energies, 5 runs (16 atoms, 432 k-points, spin-polarised): from 68 s (bands at 75 k-points) to 2.3 min (bands at 320 k-points) on 16 vCPUs (AMD EPYC), summing to 8.0 min.", "BoltzTraP2, band interpolation and Boltzmann transport, 3 runs (16 atoms): from 6 s (28 bands, 75 irreducible k-points) to 11 s (32 bands, 432 irreducible k-points) on 4 vCPUs (AMD EPYC), summing to 24 s.", "Together these used 2.2 vCPU-hours."]}}